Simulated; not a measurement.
{"formula": "Ag2CdSnSe3S", "space_group": "Cm", "property": "point defect", "of": {"defect": "V on Sn's site"}, "method": {"name": "HSE06 supercell at one k-point, with the atoms held where r²SCAN+rVV10 left them after a search in PBEsol, and corrected for its size", "program": "VASP 6.6.1, with our DFT code for the band gap and the permittivities, our DFT code for the step to the valence-band top, and pydefect 0.10.1 for the correction", "known_error": "Twelve levels of V to Ni in five semiconductors, none an oxide or halide, lay 0.2 eV too near the valence band on average and up to 0.75. Any check of this hybrid's levels against measurement, here or in the notes, used r²SCAN's step from the supercell's highest filled level to the valence-band top. None was repeated with the hybrid's own step, which is used here. That step is calculated in our DFT code, and is taken to be the same in VASP."}, "notes": ["Where V has a partly filled d or f shell, its levels are less sure, since its structures and spins come from semilocal functionals, and a hybrid too can misplace such a shell.", "Only the nearest neighbours are listed, so longer bonds may be left out.", "The remaining notes are on the crystal's structure and ground state.", "r²SCAN+rVV10 puts Cu's and Ag's filled d levels too high, so such a compound's gap is typically 0.6 to 1.1 eV too narrow, and can close."], "caution": "Some of these results are doubtful; see the notes after them.", "structure": {"cell": {"a": 8.29, "b": 8.4, "c": 7.368, "beta": 123.9}, "sites": [["Ag", "4b", 0, 0.2329, 0], ["Cd", "2a", 0.4971, 0, 0.4806], ["Sn", "2a", 1.0028, 0, 0.4867], ["Se", "2a", 0.6324, 0, 0.2278], ["Se", "4b", 0.1202, 0.2434, 0.7351], ["S", "2a", 0.1245, 0, 0.253]], "relaxed_in": "r²SCAN+rVV10", "starting_structure": "a calculated one from the Open Quantum Materials Database"}, "values": {"host_band_gap_eV": 0.82, "stable_charges": [0, -1], "transition_levels": [{"charges": "0/-1", "above_valence_band_eV": 0.53, "below_conduction_band_eV": 0.29}]}, "ground_state": {"method": "r²SCAN+rVV10", "program": "our DFT code", "energy_above_hull_meV_per_atom": 18, "magnetic_order": "none"}, "notes_on_the_results": {"notes": ["Charges from +1 to −1 were calculated, in a supercell of 48 atoms whose images lie 11.2 Å apart. There, at one mean-value k-point, away from Γ, VASP relaxed 15 defect structures with PBEsol, and then, with r²SCAN+rVV10, the best at each charge that the defect held. A relaxation stops, often at its first step in the second functional, once it is predicted to gain under 4 meV more in the first or 8 meV in the second, and that gain is counted. One that runs out of steps may have up to 50 meV left. The size correction (after Kumagai and Oba) uses a static permittivity of 9.9 to 11.5 by axis, from our DFT code's perturbation theory with r²SCAN. That functional gives this crystal a direct gap of only 0.28 eV, so the permittivity is a rough one, from a coarse k-mesh that avoids the points of high symmetry.", "VASP then ran HSE06 on four of the defect's structures and on the perfect cell, with the atoms held. Those are the states that were stable in r²SCAN or might become so, with any other spin that lay lowest in PBEsol but that neither of the two could hold, and the hybrid hasn't tested any other charge. The valence-band top is the perfect cell's highest level, moved by HSE06's own step from its k-point to the true top, and the gap of 0.8 eV is HSE06's by our DFT code. These values leave out spin–orbit coupling, which narrows the ground state's gap by 0.03 eV. The step from the perfect cell's highest filled level to the valence-band top is 0.21 eV, by two HSE06 runs in our DFT code on r²SCAN+rVV10's structures: the perfect supercell at its one k-point, and the crystal's own cell on a k-mesh. Having only one k-point shifts that level, usually downwards through the exact exchange, and counting the step from it cancels that error.", "As the Fermi level rises through the gap, the defect's charge goes from 0 to −1. (0/−1) lies 0.53 eV above the valence-band top and 0.29 eV below the conduction-band bottom. No positive state was found to be stable in the gap (though the crossing (+1/0) lies only 0.15 eV inside the valence band).", "Counting from the valence-band top, the study from r²SCAN+rVV10's energies, in the same gap, has (+1/0) at 0.27 eV.", "At a charge of 0, with one unpaired electron and 79% of the atoms' spin on one V, it has 1 S at 2.22 Å and 3 Se at 2.35 Å, where Sn had 1 S at 2.43 Å and 3 Se at 2.55 Å. At a charge of −1, with two unpaired electrons and 92% of the atoms' spin on one V, it has 1 S at 2.30 Å and 3 Se at 2.44 Å, where Sn had 1 S at 2.43 Å and 3 Se at 2.55 Å."]}, "run_times": {"this_property": ["Our DFT code, r²SCAN single point, 2 runs (8 atoms): 12 s (45 k-points) and 30 s (180 k-points) on 4 vCPUs (AMD EPYC).", "Our DFT code, r²SCAN single point with band energies (8 atoms, 120 k-points, bands at 172 k-points): 19 s on 16 vCPUs (AMD EPYC).", "Our DFT code, r²SCAN single point with band energies, 2 runs (8 atoms): 17 s (100 k-points, bands at 4 k-points) and 21 s (120 k-points, bands at 5 k-points) on 4 vCPUs (AMD EPYC).", "Our DFT code, HSE06 single point with band energies, 2 runs (8 atoms, 75 k-points): 1.8 min (bands at 1 k-point) and 2.6 min (bands at 5 k-points) on 16 vCPUs.", "Our DFT code, HSE06 single point (8 atoms, 75 k-points): 2.3 min on 16 vCPUs (Intel Xeon).", "Our DFT code, r²SCAN DFPT permittivity and Born charges with their ground state (8 atoms, 45 k-points): 2.2 min on 16 vCPUs (AMD EPYC).", "Our DFT code, r²SCAN DFPT Γ-point phonons with their ground state (8 atoms, 45 k-points): 7.6 min on 16 vCPUs (AMD EPYC).", "pydefect, finite-size charge corrections, 22 runs: 2 to 3 s each on 4 vCPUs, summing to 47 s.", "Our DFT code, HSE06 single point of the perfect supercell for the step to the valence-band top (48 atoms, 1 k-point): 33 s on 16 vCPUs (Intel Xeon).", "Our DFT code, HSE06 single point with band edges for the step to the valence-band top (8 atoms, 100 k-points): 34 s on 16 vCPUs (Intel Xeon).", "Its runs, timed or not, include those on the perfect crystal, and the semilocal search for the defect's structures."]}}